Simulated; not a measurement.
{"formula": "TmZrSb", "space_group": "I4/mmm", "property": "magnetic ground state among collinear orders", "method": {"name": "r²SCAN", "program": "our DFT code", "known_error": "On metals with no moment on V to Ni or in an f shell in our tests, it told rightly whether a magnet has a net moment or is an antiferromagnet in 4 of 7, gave moments to 7 of 18 that have no magnetic order, and made weak magnets' moments several times too large. Its competing phases and elements may have used one too. Put on one zero, their energies agreed within 0.13 meV per atom in nine of ten, but about one magnetic run in fifty ended in another state."}, "notes": ["The moments are spins alone, and a site's is that within a sphere whose radius is about 0.4 of its atom's shortest bond.", "The values leave out spin–orbit coupling.", "Tm is calculated as trivalent, with its 4f electrons held in the core, so their moment and levels are left out. Its PAW file is pslibrary's, regenerated with an added f projector that was set by agreement with VASP.", "The ground state's values with spin–orbit coupling are our DFT code's without it, plus the changes that VASP finds in r²SCAN, since our DFT code can't add it with our PAW files that hold 4f electrons in the core."], "caution": "Some of these results are doubtful; see the notes after them.", "values": {"magnetic_order_without_4f_moments": "ferromagnetic", "kind_of_order_is_decided_in_this_method": false, "net_moment_without_4f_moments_μB_per_formula_unit": 0.19, "magnetisation_without_4f_moments_T": 0.03, "site_moments_without_4f_moments_μB": {"Tm": 0.04, "Zr": 0.04}, "spin_polarisation_at_fermi_level_percent_without_4f_moments": -16, "list_of_orders": [{"order": "parallel spins", "energy_meV_per_magnetic_atom": 0}, {"order": "spins opposed in all of the other Zr–Zr pairs at 4.25 Å", "energy_meV_per_magnetic_atom": 0.1}]}, "structure": {"cell": {"a": 4.247, "c": 16.414}, "sites": [["Tm", "4e", 0, 0, 0.1758], ["Zr", "4c", 0, 0.5, 0], ["Sb", "4e", 0, 0, 0.3648]], "relaxed_in": "r²SCAN", "starting_structure": "a calculated one from the Materials Project"}, "ground_state": {"method": "r²SCAN", "program": "our DFT code", "energy_above_hull_meV_per_atom": 0}, "notes_on_the_results": {"notes": ["By their coarse meshes of k-points, the list's energies can be several meV off.", "The polarisation is averaged over about 0.1 eV, and is negative since it favours the minority spin.", "The magnetic order is undecided, since the lowest states are too close to rank with confidence. The values are for one of them. DFT often gives a metal weak moments, outside its 4f shells, that the real one lacks, so this one's may not be real.", "This is the lowest state found from eight collinear starts. The list's distances and energies, per Tm or Zr atom, are from rougher runs with fewer k-points, on the structure relaxed from parallel spins. With the full k-points, and relaxed only where that promised a gain, the best other state lies within 0.1 meV per Tm or Zr atom of it.", "Its states at the Fermi level have no value with spin–orbit coupling, since the ground state and the further runs with it and without it don't all have the same net moment, which may or may not be the coupling's doing."]}}